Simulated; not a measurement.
{"formula": "Mg6ZnIn2", "space_group": "P-62m", "property": "relaxed structure and formation energy", "method": {"name": "r²SCAN", "program": "dft", "known_error": "On alloys and other crystals with few anions or none in our tests, it missed measured formation enthalpies by 0.05 eV per atom and volumes by 1.5% on average. Its competing phases and elements may have used any of our builds. Put on one zero, their energies agreed within 0.13 meV per atom in nine of ten, but about one magnetic run in fifty ended in another state."}, "notes": ["A learned potential took the relaxation's first steps, and DFT finished it. No distortion of lower symmetry was looked for, except any that an order of spins or orbitals brings, so the crystal may be unstable against one.", "The hull is built from a list of measured and predicted phases of these elements, in the same method. Most of those were relaxed by a learned potential and then loosely by DFT, which in a few left the potential's cell as it was.", "The states at the Fermi level are averaged over about 0.1 eV.", "A label such as Mg1 counts that element's sites, in the structure's order.", "The formation energy is relative to hcp Mg, hcp Zn and tetragonal In.", "Our list of phases has no other structure of this formula, so none was compared."], "values": {"formation_energy_eV_per_atom": -0.116, "energy_above_hull_meV_per_atom": 7, "cohesive_energy_eV_per_atom": 1.95, "band_gap_eV": 0.0, "states_at_fermi_level_per_eV_per_atom": 0.4, "unenhanced_sommerfeld_coefficient_mJ_per_K2_per_mol_of_atoms": 0.94, "density_g_per_cm3": 3.8, "volume_Å3_per_atom": 21.43, "magnetic_order": "none", "dimensions_of_bonding": 3, "is_polar": false, "nearest_neighbours_Å": {"Mg–Zn": 2.75, "Mg–In": 3.0}, "neighbours": {"Mg1": "1 Zn at 2.97 Å, 4 In at 3.08 Å and 8 Mg (4 at 3.16, 2 at 3.41 and 2 at 3.42 Å)", "Mg2": "2 Zn at 2.75 Å, 2 In at 3.00 Å and 8 Mg (4 at 3.16, 2 at 3.41 and 2 at 3.42 Å)", "Zn": "9 Mg (6 at 2.75 and 3 at 2.97 Å)", "In": "9 Mg (3 at 3.00 and 6 at 3.08 Å) and 2 In at 3.42 Å"}, "shortest_distances_of_other_pairs_Å": {"Zn–Zn": 3.42}, "lowest_mixture_of_other_formulas": [{"formula": "Mg3In", "space_group": "Pm-3m", "share_of_atoms": 0.444, "formation_energy_eV_per_atom": -0.111, "structure_is_from": "the Materials Project"}, {"formula": "Mg5In2", "space_group": "Ibam", "share_of_atoms": 0.389, "formation_energy_eV_per_atom": -0.119, "structure_is_from": "the Materials Project"}, {"formula": "MgZn2", "space_group": "P6_3/mmc", "share_of_atoms": 0.167, "formation_energy_eV_per_atom": -0.165, "structure_is_from": "the Materials Project"}], "energy_above_that_mixture_meV_per_atom": 7}, "structure": {"cell": {"a": 8.07, "c": 3.419}, "sites": [["Mg", "3f", 0.3675, 0, 0], ["Mg", "3g", 0.7333, 0, 0.5], ["Zn", "1a", 0, 0, 0], ["In", "2d", "1/3", "2/3", 0.5]], "relaxed_in": "r²SCAN", "before_relaxation": {"source": "a calculated one from the Alexandria database", "space_group": "P-62m", "cell": {"a": 8.099, "c": 3.487}, "sites": [["Mg", "3f", 0.3673, 0, 0], ["Mg", "3g", 0.7324, 0, 0.5], ["Zn", "1a", 0, 0, 0], ["In", "2d", "1/3", "2/3", 0.5]]}}, "notes_on_the_results": {"notes": ["The relaxed crystal is itself among the listed phases, one from Alexandria.", "No moments survive from a start with parallel spins."]}, "run_times": {"relaxation_and_ground_state": ["The learned potential PET-MAD, first guess at the structure, which DFT may not use (9 atoms): 11 s on 4 vCPUs (AMD EPYC).", "r²SCAN single point, 4 runs (9 atoms): from 12 s (275 k-points, light settings) to 20 s (275 k-points, spin-polarised, light settings) on 4 vCPUs (AMD EPYC), summing to 65 s.", "r²SCAN relaxation (9 atoms, 275 k-points, 5 steps): 21 s on 4 vCPUs (AMD EPYC).", "r²SCAN relaxation (9 atoms, 540 k-points, 5 steps): 12 s on 16 vCPUs (AMD EPYC).", "r²SCAN single point with band energies (9 atoms, 300 k-points, bands at 118 k-points): 11 s on 16 vCPUs (AMD EPYC).", "Together these used 13 vCPU-minutes."]}}